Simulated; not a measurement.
{"formula": "RbAgYCl6", "space_group": "C2", "property": "magnetic ground state among collinear orders", "method": {"name": "r²SCAN+rVV10", "program": "dft", "known_error": "On insulators without a U in our tests, it told rightly whether a magnet has a net moment or is an antiferromagnet in 124 of 135, missed measured ordered moments by 0.4 μB on average, and gave an order to 9 of 22 that really have none. Its competing phases and elements may have used any of our builds. Put on one zero, their energies agreed within 0.13 meV per atom in nine of ten, but about one magnetic run in fifty ended in another state."}, "notes": ["The moments are spins alone, and a site's is that within a sphere whose radius is about 0.4 of its atom's shortest bond.", "A label such as Cl1 counts that element's sites, in the structure's order.", "Without a U, the gap in r²SCAN+rVV10 of a compound with moments on an open d shell can be several times too narrow."], "caution": "Some of these results are doubtful; see the notes after them.", "structure": {"cell": {"a": 7.082, "b": 11.212, "c": 7.099, "beta": 94.46}, "sites": [["Rb", "2a", 0, 0, 0], ["Ag", "2b", 0, 0.3153, 0.5], ["Y", "2b", 0, 0.6617, 0.5], ["Cl", "4c", 0.124, 0.4749, 0.7139], ["Cl", "4c", 0.1815, 0.7952, 0.7456], ["Cl", "4c", 0.1865, 0.163, 0.6877]], "relaxed_in": "r²SCAN+rVV10", "starting_structure": "a calculated one from the Alexandria database"}, "values": {"magnetic_order": "antiferromagnetic", "kind_of_order_is_decided_in_this_method": false, "net_moment_μB_per_formula_unit": 0.0, "site_moments_μB": {"Ag": [0.4, -0.4], "Cl1": [0.13, -0.13], "Cl3": [0.11, -0.11]}, "list_of_orders": [{"order": "the ground state's order (spins opposed in none of the Ag–Ag pairs at 6.63 Å, none at 7.08 Å and all at 7.10 Å)", "energy_meV_per_magnetic_atom": -0.3}, {"order": "spins opposed in half of the Ag–Ag pairs at 6.63 Å, all at 7.08 Å and none at 7.10 Å", "energy_meV_per_magnetic_atom": -0.2}, {"order": "spins opposed in half of the Ag–Ag pairs at 6.63 Å, all at 7.08 Å and all at 7.10 Å", "energy_meV_per_magnetic_atom": -0.2}, {"order": "spins opposed in all of the Ag–Ag pairs at 6.63 Å, none at 7.08 Å and all at 7.10 Å", "energy_meV_per_magnetic_atom": -0.1}, {"order": "parallel spins", "energy_meV_per_magnetic_atom": 0}]}, "ground_state": {"method": "r²SCAN+rVV10", "program": "dft", "energy_above_hull_meV_per_atom": 71}, "notes_on_the_results": {"notes": ["By their coarse meshes of k-points, the list's energies can be several meV off.", "The lowest orders that were compared lie within 1 meV per magnetic atom of each other, so in this method the crystal would order only below about 10 K, if at all, unless other pairs of spins couple more strongly.", "The magnetic order is undecided, since the lowest states are too close to rank with confidence. One of them has a net moment of 1.0 μB per formula unit, and the values are for another. Spins are parallel out to 7.08 Å, and opposed in all of the Ag–Ag pairs at 7.10 Å and in all at 9.51 Å. The spins form alternating (001) layers, 7.1 Å apart. With its spins parallel, the net moment is 1.00 μB per formula unit, which counts the spin outside the spheres too.", "This is the lowest state found from seven collinear starts. The list's distances and energies, per Ag, are from rougher runs with fewer k-points, on the structure relaxed from parallel spins. With the full k-points, and relaxed only where that promised a gain, this state lies 0.3 meV per Ag below parallel spins. Relaxing this order promised next to no gain, so its structure is the one to which the parallel start relaxed. The gap depends on the order: in r²SCAN+rVV10 and on the same k-points, another state, with a net moment of 1.0 μB per formula unit, has a gap that is 0.06 eV narrower. In the rougher runs, an opposed order at −0.1 meV per Ag has a gap in r²SCAN+rVV10 that is 0.12 eV wider than parallel spins'. The list leaves out further states, from 0.0 up."]}}